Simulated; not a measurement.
{"formula": "TaCoP", "space_group": "Pnma", "property": "vacancy", "of": {"defect": "P vacancy", "charge": 0}, "method": {"name": "r²SCAN supercell, relaxed in a fixed cell", "program": "dft", "known_error": "In 25 pure metals the vacancy's energy was 0.3 eV from the measured one on average and up to 1.1 eV off; no alloy or metallic compound was checked, and of magnetic compounds only two oxides, whose O vacancies were 0.3 and 0.9 eV too high."}, "notes": ["It is in a ferromagnetic supercell of 72 atoms that repeats every 9.9 Å.", "In the compound the chemical potential of P is at most its element's, and wherever it is lower, the vacancy costs less by as much.", "The values leave out spin–orbit coupling.", "The remaining notes are on the crystal's structure and ground state.", "r²SCAN can give a metal moments that are too large, or that the real one lacks, and can choose the wrong order."], "structure": {"cell": {"a": 6.073, "b": 3.566, "c": 6.94}, "sites": [["Ta", "4c", 0.0223, 0.25, 0.1717], ["Co", "4c", 0.1439, 0.25, 0.5656], ["P", "4c", 0.2795, 0.25, 0.8796]], "relaxed_in": "r²SCAN", "starting_structure": "a calculated one from the Materials Project"}, "values": {"formation_energy_with_its_atom_put_in_its_element_eV": 3.05, "the_same_with_no_atom_moved_eV": 3.47, "element_as": "black P (space group Cmce; measured enthalpies usually start from red P or else from white P, which lies higher)", "change_of_net_moment_muB": -3.5}, "ground_state": {"method": "r²SCAN", "program": "dft", "energy_above_hull_meV_per_atom": 0, "magnetic_order": "ferromagnetic"}, "notes_on_the_results": {"notes": ["Relaxing moves the nearest atoms: 4 Co by between 0.02 Å inwards and 0.09 Å outwards; 5 Ta by 0.12 Å inwards on average.", "A learned potential (PET-OMat) gave DFT its first guess, and found no other low minimum by pushing the atoms around this vacancy."]}, "run_times": {"this_property": ["The learned potential PET-OMat, relaxations of a supercell with a vacancy (71 atoms, 1 defect position): 26 s on 16 vCPUs (Intel Xeon).", "r²SCAN relaxation in a fixed cell, 2 runs (18 k-points, spin-polarised): 2.0 min (72 atoms, 4 steps) and 2.9 min (71 atoms, 5 steps) on 16 vCPUs (AMD EPYC).", "r²SCAN single point, 4 runs (spin-polarised): from 16 s (12 atoms, 108 k-points) to 12 min (71 atoms, 160 k-points) on 16 vCPUs (AMD EPYC), summing to 15 min.", "Together these used 5.4 vCPU-hours.", "Its runs, timed or not, include those on the perfect crystal, but not any shared ones behind its element's energy."]}}